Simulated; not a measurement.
{"formula": "BaLa2ZnS5", "space_group": "I4/mcm", "property": "point defect", "of": {"defect": "La vacancy"}, "method": {"name": "r²SCAN supercell at one k-point, searched from several starting structures in PBEsol, corrected for its size, and set against HSE06's band edges", "program": "VASP 6.6.1, with our DFT code for the band edges and the permittivity, and pydefect 0.10.1 for the correction", "known_error": "This sort of defect wasn't checked systematically, but donors' levels deeper than 0.1 eV were 0.4 eV from measured ones on average, and anion vacancies' 0.6 eV; formation energies were 0.5 eV off for Schottky and Frenkel pairs, nearly all in halides, and a like calculation of neutral oxygen vacancies was 0.8 eV off."}, "notes": ["Charges from +3 to −3 were calculated, in a supercell of 72 atoms whose images lie 11.3 Å apart. There, at one mean-value k-point, away from Γ, VASP relaxed 48 defect structures with PBEsol, and then, with r²SCAN, the best at each charge that the defect held. A relaxation stops, often at its first step in the second functional, once it is predicted to gain under 4 meV more in the first or 8 meV in the second, and that gain is counted. One that runs out of steps may have up to 50 meV left. The size correction (after Kumagai and Oba) uses a static permittivity of 20 to 22 by axis.", "At a charge of −1 or above, the vacancy's holes can bond the anions around it in many ways. So further starting structures brought those anions together, or moved one towards the empty site. The most promising new structures, if any, were also relaxed in r²SCAN, and count where it finds them clearly lower. A still lower one isn't ruled out. Much of the conduction-band bottom lies on La, whose 4f levels r²SCAN misplaces, so the defect's levels are less sure than usual.", "Only the nearest neighbours are listed, so longer bonds may be left out.", "The remaining notes are on the crystal's structure and ground state.", "The gap in r²SCAN is typically 20 to 30% too narrow, by our tests."], "caution": "Some of these results are doubtful; see the notes after them.", "structure": {"cell": {"a": 8.009, "c": 13.671}, "sites": [["Ba", "4a", 0, 0, 0.25], ["La", "8h", 0.1632, 0.6632, 0], ["Zn", "4b", 0, 0.5, 0.25], ["S", "4c", 0, 0, 0], ["S", "16l", 0.1495, 0.6495, 0.3633]], "relaxed_in": "r²SCAN", "starting_structure": "a measured one from the Crystallography Open Database"}, "values": {"host_band_gap_eV": 2.33, "stable_charges": [1, -3], "further_charges_may_be_stable": true, "transition_levels": [{"charges": "+1/-3", "above_valence_band_eV": 0.82, "below_conduction_band_eV": 1.52}], "formation_energy_with_fermi_level_at_valence_band_top_eV": {"+3": 2.16, "+1": 1.33, "-1": 2.97, "-3": 4.59}, "formation_energy_with_fermi_level_in_mid_gap_eV": 1.09, "growth_for_these_energies": {"favours_the_defect": "most", "chemical_potentials_from_elements_at_0_K_eV": {"La": -6.18}, "in_equilibrium_with": ["solid ZnS from the Materials Project", "solid LaS₂ from the Materials Project", "solid Ba₂ZnS₃ from the Materials Project"]}, "opposite_growth": {"chemical_potentials_from_elements_at_0_K_eV": {"La": -3.25}, "in_equilibrium_with": ["solid BaLa₂S₄ (structure by analogy)", "solid La₂S₃ from the Materials Project", "solid LaZn₁₃ from the Materials Project"], "adds_to_formation_energy_eV": 2.93}}, "ground_state": {"method": "r²SCAN", "program": "our DFT code", "energy_above_hull_meV_per_atom": 0, "magnetic_order": "none"}, "notes_on_the_results": {"notes": ["Aligned by the mean electrostatic potential, HSE06's valence-band top lies 0.36 eV below r²SCAN's, and its conduction-band bottom 0.13 eV above r²SCAN's, whose gap is 1.84 eV with the supercell's settings. Unless it is said below, a deep level stays put while those edges move, so its depth changes by that edge's shift.", "The level (+1/−3) is where those two charges cross, but the charge 0 may be stable between them, since its hole might trap itself in so polar a crystal, and no distortion that would trap it was calculated. The charge of +1 may not be stable at all, since the state at a charge of 0 may lie lower.", "At a charge of −3, its 8 nearest S (at first 2.83 to 3.13 Å away) move by up to 0.2 Å outwards. At a charge of +1, one S atom nearby moves 2.0 Å towards the site, and then has 2 S at 2.09 Å.", "At a charge of −1 it or the atoms near it can rearrange, but the best such structure that was found misses being stable by 0.01 eV where it comes nearest: one S atom nearby moves 1.0 Å, and then has 1 S at 2.10 Å, while one other S atom moves 0.5 Å.", "The following capture's numbers are only for information, and aren't settled, since one of its two states is never stable. At a charge of −2 the defect can capture an electron from the conduction-band bottom, which frees 1.63 eV. The atoms then move, by 3.2 amu^½ Å in mass-weighted distance, and give 0.47 eV to phonons, so the emission peaks at 1.15 eV. Of that relaxation, 0.17 eV is the correction for the cell's size, mostly for the ions' polarisation beyond it. The motion and its forces are only those within the cell. By the forces that set off that motion, the phonons' mean energy is 24 meV, and so the Huang–Rhys factor is 19. That makes the band 0.25 eV wide at half its height in the cold, and 0.38 eV at 300 K. The two states' parabolas cross 0.70 eV up, which is the classical barrier to capture without light. Any error in HSE06's gap passes into these energies. This capture is at the level (−2/−3), 0.71 eV above the valence-band top and 1.63 eV below the conduction-band bottom. That isn't among the levels above, since the state at a charge of −2 misses being stable by 0.11 eV where it comes nearest. In that state the hole traps itself. 48% of its orbital is on one S, with 24% in all on three more S, up to 5.5 Å away. The first S's 3 bonds to La, of 2.88 to 2.99 Å, lengthen by between 0.08 and 0.13 Å, and its 2 bonds to Ba, of 3.28 Å, lengthen by between 0.03 and 0.14 Å.", "These further numbers aren't settled. A state at a charge of 0 isn't counted, since this method can't put a further, loosely held hole on the same footing as the trapped first one. If it is counted, then by r²SCAN's own states, at +3, +2, +1, 0, −1, −2 and −3, without the trapped one, the metastable (0/−1) lies 0.45 eV above the valence-band top, and (+1/−3) lies 0.82 eV above the valence-band top.", "With the Fermi level at the valence-band top, the formation energy is 3.88 eV at a charge of −2. By these runs that charge is never stable.", "With the Fermi level less than 0.80 eV below the conduction-band bottom its energy is below zero, so it would form until it had pushed the Fermi level back."]}, "run_times": {"this_property": ["Our DFT code, r²SCAN single point (18 atoms, 3×3×3 k-mesh): 11 s on 4 vCPUs (AMD EPYC).", "Our DFT code, HSE06 single point with band energies (18 atoms, 3×3×3 k-mesh, bands at 1 k-point): 1.8 min on 16 vCPUs (AMD EPYC).", "Our DFT code, r²SCAN single point with band energies (18 atoms, 75 k-points, bands at 4 k-points): 19 s on 4 vCPUs (AMD EPYC).", "Our DFT code, r²SCAN DFPT Γ-point phonons, permittivity and Born charges with their ground state (18 atoms, 32 k-points, further k-points of its own for the field's response): 43 s on 16 vCPUs (AMD EPYC).", "pydefect, finite-size charge corrections, 64 runs: 1 to 11 s each on 4 vCPUs, summing to 3.4 min.", "Its runs, timed or not, include those on the perfect crystal, and any on an element, but not those behind its hull of competing phases."]}}